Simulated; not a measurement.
{"formula": "LaPd2H3", "space_group": "Cc", "property": "spin–orbit splittings at the band edges", "method": {"name": "r²SCAN with spin–orbit coupling", "program": "dft", "known_error": "In our tests on 11 semiconductors with no atom heavier than tellurium, r²SCAN's split-off energies were typically 5% under the measured ones (in Carrier and Wei, arXiv:cond-mat/0403409), while its gaps are usually too narrow, and its spin splittings have had only one test against measurement (Sakano et al., arXiv:1205.3005)."}, "notes": ["The bands, and so the gap, were made self-consistent with spin–orbit coupling, with no atom moved.", "Coordinates of k are in the reciprocal axes of the conventional cell."], "caution": "The crystal's structure or ground state is in some doubt; see the notes after the results.", "values": {"r²SCAN_gap_without_the_coupling_eV": 1.02, "r²SCAN_gap_with_the_coupling_eV": 0.99, "valence_top_at": "near k = (0.29, 0.47, 0.45)", "conduction_bottom_at": "near k = (0.5, 0.52, −0.23)", "valence_spin_splitting_meV": 11, "conduction_spin_splitting_meV": 32}, "structure": {"cell": {"a": 7.277, "b": 8.329, "c": 5.312, "beta": 100.07}, "sites": [["La", "4a", 0, 0.1962, 0], ["Pd", "4a", 0.179, 0.4709, 0.662], ["Pd", "4a", 0.3126, 0.0326, 0.7975], ["H", "4a", 0.1829, 0.0994, 0.4961], ["H", "4a", 0.3159, 0.4218, 0.974], ["H", "4a", 0.4449, 0.1258, 0.0837]], "relaxed_in": "r²SCAN", "starting_structure": "a calculated one from the Alexandria database"}, "ground_state": {"method": "r²SCAN", "program": "dft", "energy_above_hull_meV_per_atom": 54, "magnetic_order": "none"}, "notes_on_the_results": {"notes": ["Without the coupling, neither edge is a threefold level that lies clear of the other bands, so no split-off energy is given.", "Spins at the valence edge: the band's two branches lie 11 meV apart. The edge is a valley away from the k-points at which time reversal makes them meet, so it has no linear coefficient. Of such points the band comes nearest to the edge at the zone-boundary point k = (0.5, 0.5, −0.5), 42 meV lower, near which its branches part by 2αk, with α of 0.07 eV Å roughly along [2 1 3] and under 0.05 across it.", "Spins at the conduction edge: the band's two branches lie 32 meV apart. The edge is a valley away from the k-points at which time reversal makes them meet, so it has no linear coefficient. Of such points the band comes nearest to the edge at Γ, 43 meV higher, near which its branches part by 2αk, with α of 0.16 eV Å along [0 1 0] and next to nothing across it.", "The remaining notes are on the crystal's structure and ground state.", "Started from a learned potential's guess instead, DFT relaxes the crystal into another form, with space group Imma and 13.04 Å³ per atom, which is 30 meV per atom lower, and which the energy above the hull doesn't count.", "At its size, the gap in r²SCAN is typically 20 to 40% too narrow, by our tests, and can be under half the real one."]}, "run_times": {"this_property": ["r²SCAN+SOC single point with band energies (12 atoms, 60 k-points, with a search for the band edges over many further k-points): 34 s on 16 vCPUs (AMD EPYC)."]}}